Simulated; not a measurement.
{"formula": "Al2Mo3O12", "space_group": "Pbcn", "property": "surface energy and band edges", "of": {"face": "(1 0 0)", "termination": "O, with O at 0.90 Å and MoO at 1.27 Å beneath it as cut"}, "method": {"name": "r²SCAN on a slab, with HSE06 for the band edges that are marked so", "program": "dft", "known_error": "In our tests on ten faces, ionisation energies were on average 0.4 eV off in HSE06 and 0.8 in r²SCAN, and up to 1.1 and 1.7 too low (MgO), and seven faces' affinities 0.3 and 0.4 eV off on average, and up to 0.9 and 1.2; the surface energy is untested."}, "notes": ["The band edges are the crystal's own, and leave out the face's states in the gap.", "The cut parts a slightly buckled plane of atoms, and a face that ends in the whole plane can have very different values.", "The cut breaks 4.8 Al–O (1.87 Å) bonds per nm², for the two new faces together.", "The slab is bare and stoichiometric. A learned potential (PET-OMat) chose its cut and starting positions, from which r²SCAN relaxed it, with its middle held. A reconstruction may have been missed.", "The remaining notes are on the crystal's structure and ground state.", "In a wide-gap oxide of Ti, V, Nb, Ta, Mo or W, the gap in r²SCAN is typically 0 to 15% below the measured edge of absorption, by our tests."], "caution": "Some of these results are doubtful; see the notes after them.", "values": {"surface_energy_J_per_m2": 0.41, "ionisation_energy_eV": 8.8, "electron_affinity_eV": 4.57, "ionisation_energy_hse06_eV": 9.56, "electron_affinity_hse06_eV": 4.28, "gap_at_face_eV": 3.79, "filled_surface_states_above_valence_top_eV": 0.43, "tensile_surface_stress_averaged_over_directions_N_per_m": 0.9, "outer_atoms_move_out_from_slab_middle_A": {"O": -0.07}}, "structure": {"cell": {"a": 12.541, "b": 9.048, "c": 9.13}, "sites": [["Al", "8d", 0.1195, 0.2502, 0.0356], ["Mo", "4c", 0, 0.5242, 0.25], ["Mo", "8d", 0.1452, 0.1019, 0.3799], ["O", "8d", 0.0208, 0.1796, 0.4239], ["O", "8d", 0.0628, 0.3652, 0.8825], ["O", "8d", 0.0965, 0.4102, 0.1667], ["O", "8d", 0.1401, 0.0906, 0.9069], ["O", "8d", 0.1722, 0.1365, 0.1935], ["O", "8d", 0.2439, 0.1802, 0.4929]], "relaxed_in": "r²SCAN", "starting_structure": "a calculated one from the Materials Project", "slab": {"atoms": 136, "thickness_A": 25.1, "surface_cell": {"a": 9.05, "b": 9.13, "gamma": 90.0}}}, "ground_state": {"method": "r²SCAN", "program": "dft", "energy_above_hull_meV_per_atom": 0, "magnetic_order": "none"}, "notes_on_the_results": {"notes": ["The surface stress isn't converged with thickness: a thinner slab gives 0.5 N/m."]}, "run_times": {"this_property": ["The learned potential PET-OMat, first guess at the structure, which DFT may not use (68 atoms): 12 s on 4 vCPUs (AMD EPYC).", "The learned potential PET-OMat, screening and relaxations of candidate slabs, 6 runs: from 10 s (at most 128 atoms) to 23 min (at most 200 atoms, 8 faces) on 16 vCPUs (AMD EPYC), summing to 40 min.", "r²SCAN relaxation in a fixed cell, 6 runs (4 k-points, cell with vacuum): from 35 s (68 atoms, 7 steps) to 5.8 min (204 atoms, 10 steps) on 16 vCPUs (AMD EPYC), summing to 15 min.", "r²SCAN single point, 11 runs: from 13 s (68 atoms, 18 k-points) to 2.3 min (204 atoms, 6 k-points, cell with vacuum) on 16 vCPUs (AMD EPYC), summing to 10 min.", "r²SCAN single point with band energies, 4 runs: from 12 s (68 atoms, 8 k-points, bands at 1 k-point) to 7.5 min (204 atoms, 6 k-points, bands at 14 k-points, cell with vacuum) on 16 vCPUs, summing to 14 min.", "HSE06 single point with band energies (68 atoms, 4 k-points, bands at 2 k-points): 36 s on 32 vCPUs (AMD EPYC).", "HSE06 single point (68 atoms, 4 k-points, cell with vacuum): 34 min on 16 vCPUs (AMD EPYC).", "HSE06 single point (136 atoms, 2 k-points, cell with vacuum): 75 min on 32 vCPUs (Intel Xeon).", "Together these used 70 vCPU-hours.", "These runs were for 3 cuts of its faces together."]}}